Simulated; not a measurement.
{"material": "amorphous Ga₆₅Zn₃₅ oxide", "nominal_atomic_percent": {"Ga": 27.96, "O": 56.99, "Zn": 15.05}, "how_its_cells_were_made": "The learned potential PET-MAD-S 1.6 cooled 6 melts of about 100 atoms (starting temperature 2700 to 3100 K) at 60 to 68 K/ps, with its pressure corrected to DFT's, to 45% of their starting temperature, and then to 300 K in a few ps. VASP, in r²SCAN+rVV10 without spin, then relaxed each glass's atoms and volume at 0 K. Springs kept the hot anions from pairing. So fast a quench leaves more disorder than a real glass has, and the composition may really crystallise or unmix.", "cells": 6, "density": {"method": "The volume that VASP's r²SCAN+rVV10 gave after the learned potential's quench.", "known_error": "It was 4% from the measured density (root mean square) in 45 oxide glasses and dense films.", "g_per_cm3": 5.27}, "thermal_conductivity": {"method": "Calculated by the harmonic theory of Allen and Feldman, in r²SCAN+rVV10 without spin, by our plane-wave PAW DFT code. That relaxed each cell's atoms again at its volume, to 0.003 eV/Å, and found its force constants by perturbation theory, at 500 eV and Γ. They were interpolated to 4×4×4 wavevectors, with the long-ranged forces of the Born charges. A mode's diffusivity sums its couplings to the others by the heat flux, and we gave that sum's delta function a Gaussian's standard deviation of 1 to 1.1 meV, which is four spacings of the lower half of the modes. The modes have Bose–Einstein statistics, and the structure is frozen at every temperature. Anharmonicity, the long free paths of sound waves, any electrons' heat and a film's interfaces are left out.", "known_error": "It usually reads low, and it failed its check on films. For about 55 bulk oxide glasses at room temperature, it gave a median 0.8 of the measured value, and 0.65 to 1.1 for eight in ten. About a quarter of those were measured as diffusivities, which we multiplied by our own heat capacities. For 19 oxide and nitride films the median was 0.8 too, but that range was 0.5 to 1.6, and it predicted the changes between one laboratory's films no better than assuming none. In–Zn and In–Ga–Zn oxides read 0.45 to 0.75, and no oxide of Hf or Zr could be checked. Other temperatures are nearly unchecked, and the cold values can be much lower still, as Si₃N₄'s was at 100 K.", "numerical_tests": "In tests on three to fourteen oxide cells each, other k-points, a higher cutoff or HSE06 moved the value at 300 K by under 2%. Twice the atoms moved Al₂O₃'s by 2%, and SiO₂'s by −1 ± 8%. VASP's force constants, with our own sum, agreed within 3% in two cells.", "at_300_k_w_per_m_k": 0.832, "its_standard_error_over_the_cells": 0.01, "by_cell_at_300_k_w_per_m_k": {"1": 0.827, "2": 0.853, "3": 0.813, "4": 0.872, "5": 0.783, "6": 0.846}, "thermal_diffusivity_at_300_k_mm2_per_s": 0.321, "by_temperature_w_per_m_k": {"100 K": 0.488, "150 K": 0.632, "200 K": 0.725, "250 K": 0.788, "300 K": 0.832, "400 K": 0.887, "500 K": 0.917, "600 K": 0.935}}, "minimum_thermal_conductivity": {"method": "Cahill and Pohl's formula, for comparison, with the speeds of sound from Voigt's averages of VASP's r²SCAN+rVV10 elastic constants. For those a learned potential proposed how the ions follow a strain.", "known_error": "For about 75 oxides and nitrides, the value at 300 K was a median 1.0 times the measured one, and 0.7 to 1.6 for eight in ten. Such cells' Young's moduli average about a fifth under the measured ones, so the speeds are probably a tenth low.", "longitudinal_and_transverse_speeds_km_per_s": [5.37, 2.68], "at_300_k_w_per_m_k": 0.99, "at_high_temperature_w_per_m_k": 1.1}, "thermodynamics": {"method": "Our harmonic sums over the same r²SCAN+rVV10 modes of our DFT code, at constant volume.", "known_error": "They weren't checked against measurements. They leave out anharmonicity, expansion, the glass transition and the configurational entropy.", "heat_capacity_j_per_g_k": {"100 K": 0.219, "150 K": 0.317, "200 K": 0.392, "250 K": 0.45, "300 K": 0.492, "400 K": 0.547, "500 K": 0.579, "600 K": 0.598}, "vibrational_entropy_at_300_k_j_per_k_and_mole_of_atoms": 20.7, "zero_point_energy_mev_per_atom": 67.1}, "vibrations": {"method": "Our sums over the same harmonic r²SCAN+rVV10 modes and Allen–Feldman diffusivities of our DFT code, with the cells pooled. A participation ratio is 1 where all atoms share a mode's energy equally.", "known_error": "They weren't checked against measurements. In four cells of various glasses, VASP's wavenumbers agreed within about 5 cm⁻¹ (root mean square). So small a cell describes the lowest band poorly, and overstates a localised mode's participation ratio.", "columns": ["per cent of the modes", "their mean diffusivity in mm²/s", "per cent of the conductivity at 300 K", "their mean participation ratio at Γ", "per cent of the infrared intensity at Γ, by the Born charges of every cell"], "by_wavenumber_per_cm": {"0 to 50": [1.4, 0.976, 5.8, 0.16, 0.2], "50 to 100": [8.5, 0.491, 16.8, 0.32, 1.0], "100 to 150": [11.7, 0.443, 20.7, 0.37, 2.2], "150 to 200": [10.5, 0.392, 16.0, 0.42, 3.6], "200 to 250": [8.7, 0.348, 11.2, 0.42, 4.9], "250 to 300": [7.8, 0.29, 8.1, 0.41, 6.1], "300 to 350": [7.0, 0.223, 5.2, 0.38, 5.9], "350 to 400": [5.2, 0.162, 2.7, 0.26, 6.3], "400 to 450": [3.4, 0.129, 1.3, 0.16, 7.7], "450 to 500": [4.4, 0.157, 1.9, 0.17, 13.7], "500 to 550": [5.5, 0.188, 2.6, 0.21, 13.5], "550 to 600": [5.9, 0.179, 2.4, 0.21, 11.7], "600 to 650": [5.7, 0.182, 2.1, 0.2, 9.2], "650 to 700": [5.1, 0.172, 1.6, 0.18, 6.4], "700 to 750": [5.0, 0.149, 1.2, 0.14, 4.7], "750 to 800": [3.0, 0.081, 0.4, 0.08, 2.0], "800 to 850": [1.1, 0.027, 0.0, 0.03, 0.9], "850 to 900": [0.1, 0.004, 0.0, 0.02, 0.1], "900 to 950": [0.1, 0.018, 0.0, 0.01, 0.2]}}, "dielectric_response": {"method": "Perturbation theory in r²SCAN+rVV10 by our DFT code, on a shifted 2×2×2 mesh, with the ions' part from the harmonic modes at Γ. One soft mode can dominate that part in a cell, so these are medians over every cell.", "known_error": "These weren't themselves checked against measurements. In 356 oxide cells both constants were a median 2% above those of a method in VASP, whose static constant erred by about 25% against measured oxides. That one was 1.6 to 1.8 times too high for five of nine films with much La or Zr, and only 0.4 to 0.6 of the four highest measured constants, those of Nb₂O₅, SrTa₂O₆, LaLuO₃ and a bismuth borate.", "electronic_dielectric_constant": 3.7, "static_dielectric_constant": 12.2, "mean_born_charges_e": {"Ga": 2.89, "O": -1.98, "Zn": 2.11}}, "run_times": ["r²SCAN+rVV10 relaxation, perturbation theory with a field and Allen–Feldman sums in our DFT code, 6 runs (100 atoms): 601 to 756 s each on 16 vCPUs (AMD EPYC)."]}